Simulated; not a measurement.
{"formula": "AlICl6", "space_group": "P2_1", "property": "point defect", "of": {"defect": "interstitial H"}, "method": {"name": "r²SCAN+rVV10 supercell at one k-point, searched from several starting structures in PBEsol, corrected for its size, and set against HSE06's band edges", "program": "VASP 6.6.1, with our DFT code for the band edges and the permittivity, and pydefect 0.10.1 for the correction", "known_error": "This sort of defect wasn't checked systematically, but donors' levels deeper than 0.1 eV were 0.4 eV from measured ones on average, and anion vacancies' 0.6 eV; formation energies were 0.5 eV off for Schottky and Frenkel pairs, nearly all in halides, and a like calculation of neutral oxygen vacancies was 0.8 eV off."}, "notes": ["Only a few of its possible places were calculated, so a lower one may have been missed. Only the nearest neighbours are listed, so longer bonds may be left out.", "The remaining notes are on the crystal's structure and ground state.", "The gap of a halide in r²SCAN+rVV10 is typically 25 to 35% too narrow, by our tests.", "With spin–orbit coupling a gap in r²SCAN+rVV10 is usually too narrow, so it needn't be nearer the real one than the gap without."], "caution": "Some of these results are doubtful; see the notes after them.", "values": {"stable_charges": null, "transition_levels": null, "formation_energy_with_fermi_level_at_valence_band_top_eV": null, "formation_energy_with_fermi_level_in_mid_gap_eV": null}, "structure": {"cell": {"a": 6.052, "b": 10.849, "c": 6.981, "beta": 97.88}, "sites": [["Al", "2a", 0.0867, 0, 0.0215], ["I", "2a", 0.4856, 0.3422, 0.3062], ["Cl", "2a", 0.1888, 0.1272, 0.8224], ["Cl", "2a", 0.1932, 0.8138, 0.9521], ["Cl", "2a", 0.1998, 0.04, 0.315], ["Cl", "2a", 0.2005, 0.3868, 0.4915], ["Cl", "2a", 0.2778, 0.4924, 0.0007], ["Cl", "2a", 0.3053, 0.714, 0.4681]], "relaxed_in": "r²SCAN+rVV10", "starting_structure": "a measured one from the Crystallography Open Database"}, "ground_state": {"method": "r²SCAN+rVV10", "program": "our DFT code", "energy_above_hull_meV_per_atom": 9, "magnetic_order": "none"}, "notes_on_the_results": {"notes": ["Charges from +1 to −1 were calculated, in a supercell of 48 atoms whose images lie 9.8 Å apart. There, at one k-point, VASP relaxed twelve defect structures with PBEsol, and then, with r²SCAN+rVV10, the best at each charge that the defect held. A relaxation stops, often at its first step in the second functional, once it is predicted to gain under 4 meV more in the first or 8 meV in the second, and that gain is counted. One that runs out of steps may have up to 50 meV left. The size correction (after Kumagai and Oba) uses a static permittivity of 4.1 to 7.1 by axis.", "The band edges are HSE06's, by our DFT code, 3.4 eV apart. Aligned by the mean electrostatic potential, HSE06's valence-band top lies 0.61 eV below r²SCAN+rVV10's, and its conduction-band bottom 0.29 eV above r²SCAN+rVV10's, whose gap is 2.52 eV with the supercell's settings. These values leave out spin–orbit coupling, which narrows the ground state's gap by 0.12 eV. Unless it is said below, a deep level stays put while those edges move, so its depth changes by that edge's shift.", "The defect's levels aren't settled, since at a charge of −1 the whole cell rearranged. Started from the same rearrangement, the perfect supercell gains nothing that matters in PBEsol, so the rearrangement is the defect's own, and reaches too far for this cell.", "The study goes on without counting those runs of the defect, so none of the numbers below is settled. As the Fermi level rises through the gap, the defect's charge goes from +1 to 0, then −1. (+1/0) lies 1.06 eV above the valence-band top and 2.37 eV below the conduction-band bottom. (0/−1) lies 2.54 eV above the valence-band top and 0.88 eV below the conduction-band bottom. A missing state could only deepen the donor level.", "At a charge of +1, it has 2 Cl at 1.46 to 1.72 Å. At a charge of 0, with one unpaired electron and 55% of the atoms' spin on one I, it has 1 Cl at 1.32 Å. At a charge of −1, it has 1 I at 1.75 Å and 1 Cl at 1.94 Å, and 2 Cl atoms have moved 0.9 to 1.2 Å off their sites.", "Formation energy, not settled: 1.02 eV with the Fermi level in mid-gap (−0.03 eV at the valence-band top and 0.14 eV at the conduction-band bottom), under the conditions of growth that favour the defect most, with a chemical potential, counted from the element at 0 K, of −1.14 eV for H, in equilibrium with I₂ gas at 1000 K and 1 bar, solid AlCl₃ from the Materials Project and solid HCl from the Materials Project. By these energies the crystal can't form from Cl₂ and I₂ at 1000 K and 1 bar (−1.20 eV for Cl and −1.06 eV for I), so, of the growths that its competing phases allow, the one that needs the least of those gases is taken, whether or not it is the best. Steam and other gaseous compounds are counted only as solids at 0 K, so in a crystal that hydrogen reduces easily the true energy is higher. Where the energy is below zero, the defect would form until it had moved the Fermi level. These energies put the crystal 9 meV per atom above its competing phases, which is within the functional's error, so the chemical potentials are those at which those phases coexist. From H₂ gas at 1000 K and 1 bar, whatever else that would form, H⁺ costs −0.47 eV with the Fermi level at the valence-band top.", "At a charge of +1 the defect can capture an electron from the conduction-band bottom, which frees 2.37 eV. Its luminescence isn't settled, since its levels aren't, so these numbers are only for information. The atoms then move, by 6.3 amu^½ Å in mass-weighted distance, and give 1.57 eV to phonons, so the emission peaks at 0.79 eV. Of that relaxation, 0.16 eV is the correction for the cell's size, mostly for the ions' polarisation beyond it. The motion and its forces are only those within the cell. By the forces that set off that motion, the phonons' mean energy is 50 meV, and so the Huang–Rhys factor is 32. That makes the band 0.66 eV wide at half its height in the cold, and 0.76 eV at 300 K. The two states' parabolas cross 0.10 eV up, which is the classical barrier to capture without light. Any error in HSE06's gap passes into these energies.", "At a charge of −1 at least one starting structure didn't settle, or rearranged the whole cell, and is left out.", "These further numbers aren't settled. Another state at a charge of −1 isn't counted, since the whole cell rearranged. If it is counted, then by r²SCAN+rVV10's own states, at +1, 0 and −1, (0/−1) lies 1.40 eV below the conduction-band bottom."]}, "run_times": {"this_property": ["Our DFT code, r²SCAN single point (16 atoms, 24 k-points): 13 s on 4 vCPUs (Intel Xeon).", "Our DFT code, r²SCAN single point (16 atoms, 90 k-points): 26 s on 16 vCPUs (Intel Xeon).", "Our DFT code, r²SCAN single point with band energies (16 atoms, 24 k-points, bands at 79 k-points): 21 s on 16 vCPUs (Intel Xeon).", "Our DFT code, r²SCAN single point with band energies, 2 runs (16 atoms): 25 s (48 k-points, bands at 4 k-points) and 28 s (24 k-points, bands at 15 k-points) on 4 vCPUs (Intel Xeon).", "Our DFT code, HSE06 single point with band energies (16 atoms, 24 k-points, bands at 3 k-points): 2.2 min on 16 vCPUs (Intel Xeon).", "Our DFT code, r²SCAN DFPT Γ-point phonons, permittivity and Born charges with their ground state (16 atoms, 40 k-points, 192-point k-mesh for the field's response in a reduced basis): 22 min on 16 vCPUs (Intel Xeon).", "pydefect, finite-size charge corrections, 14 runs: 2 to 3 s each on 4 vCPUs, summing to 37 s.", "Its runs, timed or not, include those on the perfect crystal, and any on an element, but not those behind its hull of competing phases."]}}